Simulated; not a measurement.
{"formula": "Sc2WRuC3", "space_group": "Cm", "property": "Mössbauer parameters", "of": {"nucleus": "99Ru"}, "method": {"name": "r²SCAN", "program": "dft", "known_error": "In our tests its isomer shifts missed 11 measured ones by 0.06 mm/s on average, of a range of 1.9."}, "notes": ["The parameters are for atoms at rest. Velocities are for the γ ray of 89.4 keV. The coupling is eQVzz, for the excited level's tabulated quadrupole moment Q of +231 mb (Stone, IAEA, INDC(NDS)-0833, 2021).", "The isomer shift is against Ru metal, from the density at the nucleus by a straight line that is fitted to the measured shifts of 11 sites. Four of those are complex ions, which we calculated in salts of our own choice. We haven't compared this nucleus's calculated couplings with measured ones.", "Spin–orbit coupling is left out, which can move the gradients at and beside W. In our tests it moved some heavy elements' by next to nothing, and Bi's in Bi₂Se₃ by over half."], "structure": {"cell": {"a": 10.935, "b": 3.215, "c": 5.457, "beta": 109.97}, "sites": [["Sc", "2a", 0, 0, 0], ["Sc", "2a", 0.2255, 0, 0.6838], ["W", "2a", 0.4585, 0, 0.5055], ["Ru", "2a", 0.7692, 0, 0.1564], ["C", "2a", 0.3711, 0, 0.0957], ["C", "2a", 0.6148, 0, 0.8291], ["C", "2a", 0.8562, 0, 0.5711]], "relaxed_in": "r²SCAN", "starting_structure": "a calculated one from the Open Quantum Materials Database"}, "values": {"sites": {"Ru": {"isomer_shift_mm_per_s": -0.17, "quadrupole_coupling_mm_per_s": -0.67, "Vzz_1e21_V_per_m2": -8.59, "asymmetry": 0.51, "Vzz_axis": "towards a neighbouring C"}}}, "ground_state": {"method": "r²SCAN", "program": "dft", "energy_above_hull_meV_per_atom": 18, "magnetic_order": "none"}, "notes_on_the_results": {"notes": ["By Löwdin's projections, Ru's d orbitals hold 7.05 electrons, and dxy + dx²−y² − (dxz + dyz)/2 − dz² is +0.18, with z along the axis of Vzz. These counts move charge from anions to cations, so they compare only between sites with like neighbours, and to about 0.03 electron. A positive imbalance makes Vzz more positive, but uneven p orbitals, which aren't counted, often outweigh it."]}, "run_times": {"this_property": ["r²SCAN single point with electric field gradients, 2 runs (7 atoms): 23 s (2,160 k-points) and 51 s (4,704 k-points) on 16 vCPUs (AMD EPYC).", "r²SCAN single point (7 atoms, 1,024 k-points): 17 s on 16 vCPUs (AMD EPYC).", "Together these used 24 vCPU-minutes."]}}